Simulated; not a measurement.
{"formula": "LiGaGeO4", "space_group": "R-3", "property": "lattice thermal conductivity", "of": {"temperature_K": 600}, "method": {"name": "the phonons' Boltzmann equation with three-phonon, four-phonon and isotope scattering, and wave-like tunnelling between branches, on forces from r²SCAN", "program": "The DFT code, phono3py 4.13 and FourPhonon 1.3, with our own scripts for the force constants", "known_error": "In our test of r²SCAN near 300 K on 44 crystals that are bonded in three dimensions, it lay typically 13% above single crystals' measured values and 50% above polycrystals', and one in ten was off by a factor of 2."}, "notes": ["The conductivity is a mean over directions, for the perfect lattice as it is at 0 K, whether or not that survives to this temperature.", "The force constants were fitted to the forces in 48 randomly displaced supercells, with Born charges found by perturbation theory with r²SCAN.", "The strongest bonds set the cubic forces' share, which says little of a loosely held atom.", "The carriers' medians are weighted by the heat that each mode carries, and that of the free path needn't be the product of the other two. These medians follow whichever modes still carry the heat, so more scattering can raise them.", "Branches are counted from the lowest at each wavevector.", "The phonons' mesh has 135 wavevectors, and a listed mode's share of the heat is that of all its equivalent wavevectors together. The modes nearest Γ also stand for the longer waves that the mesh misses, so their shares, and those of the lowest frequencies, depend on the mesh. The four-phonon rates are sampled at random, so the lifetime and share of a mode that is scattered mostly that way can be far off.", "Tunnelling between branches is in the conductivity, and is left out of the shares of the heat and of the medians.", "An element's sites are numbered in the order in which the structure lists them.", "Wavevectors q are in the reciprocal axes of the conventional cell. After ≡ comes the shortest equivalent one.", "The remaining notes are on the crystal's structure and ground state.", "A real form can lie above another if it is made at high pressure or temperature. DFT can also misrank two forms, as r²SCAN puts rutile above anatase, and hcp Co above bcc.", "The gap in r²SCAN is typically 20 to 30% too narrow, by our tests."], "values": {"conductivity_W_per_m_K": 3.3, "conductivity_by_axis_W_per_m_K": {"a": 2.9, "b": 2.9, "c": 4.1}, "isotopically_pure_conductivity_W_per_m_K": 3.3, "conductivity_in_100_nm_grains_W_per_m_K": 2.5, "conductivity_by_axis_within_one_100_nm_grain_W_per_m_K": {"a": 2.2, "b": 2.2, "c": 3.0}, "frequency_below_which_heat_is_carried_in_100_nm_grains_cm-1": {"50%": 55, "90%": 170}, "percent_of_heat_by_the_lowest_three_branches_in_100_nm_grains": 73, "lattice_thermal_diffusivity_mm2_per_s": 1.1, "isochoric_heat_capacity_MJ_per_m3_K": 3.01, "heat_carriers": {"median_free_path_nm": 34, "median_speed_km_per_s": 2.8, "median_lifetime_ps": 11, "percent_of_heat_capacity_that_carries_half_the_heat": 0.46}, "frequency_below_which_heat_is_carried_cm-1": {"50%": 49, "90%": 134}, "percent_of_heat_by_frequency_cm-1": {"0 to 25": 11, "25 to 50": 41, "50 to 75": 27, "75 to 100": 7, "100 to 125": 3, "125 to 150": 3, "150 to 175": 2, "175 to 200": 1, "200 to 225": 1, "over 225": 4}, "percent_of_heat_by_branch": {"1": 27, "2": 38, "3": 16, "4": 2, "5": 1, "6": 1, "7 to 126": 15}, "modes_that_carry_the_most_heat": [{"branch": 2, "at": "q = (1/3, 0, 0)", "equivalent_wavevectors": 6, "frequency_cm-1": 27, "speed_km_per_s": 2.9, "lifetime_ps": 35, "percent_of_heat": 7.8}, {"branch": 3, "at": "q = (1/3, 0, 0)", "equivalent_wavevectors": 6, "frequency_cm-1": 49, "speed_km_per_s": 4.7, "lifetime_ps": 10, "percent_of_heat": 5.9}, {"branch": 1, "at": "q = (1/3, 0, 0)", "equivalent_wavevectors": 6, "frequency_cm-1": 23, "speed_km_per_s": 2.6, "lifetime_ps": 28, "percent_of_heat": 5.0}, {"branch": 2, "at": "q = (0, 1/3, 1/5)", "equivalent_wavevectors": 6, "frequency_cm-1": 40, "speed_km_per_s": 3.2, "lifetime_ps": 19, "percent_of_heat": 4.3}, {"branch": 2, "at": "q = (1/3, 0, 1/5)", "equivalent_wavevectors": 6, "frequency_cm-1": 40, "speed_km_per_s": 3.3, "lifetime_ps": 19, "percent_of_heat": 4.2}, {"branch": 1, "at": "q = (0, 1/3, 1/5)", "equivalent_wavevectors": 6, "frequency_cm-1": 32, "speed_km_per_s": 2.8, "lifetime_ps": 20, "percent_of_heat": 3.4}, {"branch": 3, "at": "q = (0, 1/3, 1/5)", "equivalent_wavevectors": 6, "frequency_cm-1": 61, "speed_km_per_s": 4.5, "lifetime_ps": 7.4, "percent_of_heat": 3.2}, {"branch": 3, "at": "q = (0, 0, 1/5)", "equivalent_wavevectors": 2, "frequency_cm-1": 45, "speed_km_per_s": 5.9, "lifetime_ps": 13, "percent_of_heat": 3.1}], "heat_capacity_weighted_anharmonic_linewidth_percent_of_frequency": 3.3, "cubic_forces_at_classical_thermal_displacements_percent_of_harmonic": 23, "four_phonon_percent_of_heat_carrying_phonons_scattering": 19, "tunnelling_percent_of_conductivity": 21}, "structure": {"cell": {"a": 13.945, "c": 9.292}, "sites": [["Li", "18f", 0.0216, 0.2105, 0.2453], ["Ga", "18f", 0.0168, 0.2125, 0.9184], ["Ge", "18f", 0.0222, 0.2159, 0.5814], ["O", "18f", -0.0058, 0.6605, 0.7633], ["O", "18f", 0.0805, 0.2073, 0.743], ["O", "18f", 0.0966, 0.2203, 0.0744], ["O", "18f", 0.0948, 0.2071, 0.4297]], "relaxed_in": "r²SCAN", "starting_structure": "a measured one from the Crystallography Open Database"}, "ground_state": {"method": "r²SCAN", "program": "dft", "energy_above_hull_meV_per_atom": 32, "magnetic_order": "none"}, "notes_on_the_results": {"notes": ["The conductivity would be 21% higher without four-phonon scattering, and unchanged in the relaxation-time approximation.", "Our own correction for the longest sound waves, which phono3py's mesh samples poorly, gives 15% of the conductivity.", "The grains' walls are taken to scatter every phonon. The conductivity in grains includes 0.68 W/(m K) of tunnelling, which was calculated again with the walls' scattering added to the modes' widths. The values by axis within one grain include tunnelling.", "Tunnelling isn't calculated again for the mean values without four-phonon scattering and with one isotope of each element, but is held at 0.68 W/(m K).", "By the fitted force constants, the lowest optical mode at Γ is 76 cm⁻¹, moving the atoms mostly perpendicular to c, with 41% of its kinetic energy on O (15% on O3 and 10% on O4), 31% on Ga and 27% on Ge; and the lowest mode of the waves that double the cell, at q = (0, 1/2, 1) ≡ (1/2, 1/2, 0), is 42 cm⁻¹, moving the atoms mostly perpendicular to c, with 34% of its kinetic energy on Ga, 33% on O (11% on O3) and 30% on Ge. A mode can be low because its atoms are heavy, so these shares needn't show which atom is held most loosely.", "A separate calculation of its harmonic spectrum, by frozen waves, found no imaginary mode at its own wavevectors.", "The remaining notes are on the crystal's structure and ground state.", "The crystal lies 32 meV per atom above another structure of this formula, one built by analogy with a form of LiGaSiO₄, in space group R3."]}, "run_times": {"this_property": ["Drawing of randomly displaced supercells: 4 s on 4 vCPUs (AMD EPYC).", "r²SCAN single point, 52 runs: from 5 s (126 atoms, 2 k-points) to 73 s (210 atoms, 4 k-points) on 16 vCPUs, summing to 26 min.", "r²SCAN DFPT permittivity and Born charges with their ground state (42 atoms, 3×3×3 k-mesh, further k-points of its own for the field's response): 41 s on 16 vCPUs (Intel Xeon).", "phono3py and FourPhonon, phonon Boltzmann transport with three-phonon scattering and randomly sampled four-phonon processes, after a fit of force constants to given forces (42 atoms, 135 three-phonon q-points): 11 min on 16 vCPUs (AMD EPYC).", "Together these used 10 vCPU-hours."]}}